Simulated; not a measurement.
{"formula": "CsSCN", "space_group": "Pnma", "property": "spin–orbit splittings at the band edges", "method": {"name": "r²SCAN with spin–orbit coupling", "program": "dft", "known_error": "In our tests on 11 semiconductors with no atom heavier than tellurium, r²SCAN's split-off energies were typically 5% under the measured ones (in Carrier and Wei, arXiv:cond-mat/0403409), while its gaps are usually too narrow, and its spin splittings have had only one test against measurement (Sakano et al., arXiv:1205.3005)."}, "notes": ["The bands, and so the gap, were made self-consistent with spin–orbit coupling, with no atom moved.", "The crystal has an inversion, which with time reversal keeps every level twofold, so no band's spins are split.", "Coordinates of k are in the reciprocal axes of the conventional cell.", "The remaining notes are on the crystal's structure and ground state.", "The gap in r²SCAN+rVV10 is typically 20 to 30% too narrow, by our tests."], "values": {"r²SCAN_gap_without_the_coupling_eV": 4.69, "r²SCAN_gap_with_the_coupling_eV": 4.69, "valence_top_at": "near k = (0, 0, 0.42)", "conduction_bottom_at": "near k = (0, 0.21, 0.5)", "valence_spin_splitting_meV": 0, "valence_spin_splitting_coefficient_α_eV_Å": 0, "conduction_spin_splitting_meV": 0, "conduction_spin_splitting_coefficient_α_eV_Å": 0}, "structure": {"cell": {"a": 7.885, "b": 6.186, "c": 8.346}, "sites": [["Cs", "4c", 0.1768, 0.25, 0.1094], ["C", "4c", 0.1697, 0.25, 0.5605], ["N", "4c", 0.2845, 0.25, 0.4698], ["S", "4c", 0.0153, 0.25, 0.6906]], "relaxed_in": "r²SCAN+rVV10", "starting_structure": "a calculated one from the Materials Project"}, "ground_state": {"method": "r²SCAN+rVV10", "program": "dft", "energy_above_hull_meV_per_atom": 9, "magnetic_order": "none"}, "notes_on_the_results": {"notes": ["Without the coupling, neither edge is a threefold level that lies clear of the other bands, so no split-off energy is given."]}, "run_times": {"this_property": ["r²SCAN single point, 2 runs (16 atoms): 10 s (24 k-points) and 18 s (96 k-points) on 4 vCPUs (AMD EPYC).", "r²SCAN single point with band energies (16 atoms, 24 k-points, bands at 36 k-points): 7 s on 16 vCPUs (AMD EPYC).", "r²SCAN single point with band energies, 2 runs (16 atoms, 24 k-points): 9 s (bands at 7 k-points) and 11 s (bands at 12 k-points) on 4 vCPUs (AMD EPYC).", "r²SCAN+SOC single point with band energies (16 atoms, 24 k-points, with a search for the band edges over many further k-points): 15 s on 16 vCPUs (AMD EPYC).", "Together these used 9.1 vCPU-minutes."]}}